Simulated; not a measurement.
{"formula": "Gd3Co11B4", "space_group": "P6/mmm", "property": "Bader charges", "method": {"name": "r²SCAN, with Bader's analysis of the density", "program": "our DFT code", "known_error": "In our tests on over 100 crystals, our DFT code's and VASP's mean charges of an element differed by 0.01 e in the median, and by about 0.3 e at most, in perchlorates, where our DFT code's match a calculation with all the electrons."}, "notes": ["A Bader charge is not an oxidation state: in a salt it's usually smaller, and in an alloy it also counts how the atoms share the space.", "Our own script averages the atoms' charges, and gives any maximum of the density on a bond between two like atoms of a non-metal or metalloid to those atoms.", "Electrons between the atoms, as in an electride, count as an atom's unless the density has a maximum there.", "The remaining notes are on the crystal's structure and ground state.", "r²SCAN puts the magnetic metals Cr, Fe and Co too low in energy beside many of their compounds, so one that has been made can seem unstable, most of all where that element is among its competing phases.", "r²SCAN can give a metal moments that are too large, or that the real one lacks, and can choose the wrong order."], "caution": "The crystal's structure or ground state is in some doubt; see the notes after the results.", "values": {"mean_charges_e": {"Gd": 1.46, "Co": -0.21, "B": -0.51}, "mean_basin_volumes_Å3": {"Gd": 15.5, "Co": 12.2, "B": 8.4}}, "structure": {"cell": {"a": 5.059, "c": 9.677}, "sites": [["Gd", "1a", 0, 0, 0], ["Gd", "2e", 0, 0, 0.3442], ["Co", "2c", "1/3", "2/3", 0], ["Co", "3g", 0.5, 0, 0.5], ["Co", "6i", 0.5, 0, 0.2], ["B", "4h", "1/3", "2/3", 0.3524]], "relaxed_in": "r²SCAN", "starting_structure": "a calculated one from the Materials Project"}, "ground_state": {"method": "r²SCAN", "program": "our DFT code", "energy_above_hull_meV_per_atom": 35, "magnetic_order": "ferrimagnetic", "kind_of_order_is_decided_in_this_method": false}, "notes_on_the_results": {"notes": ["The remaining notes are on the crystal's structure and ground state.", "The magnetic order is undecided, since the lowest states are too close to rank with confidence."]}, "run_times": {"this_property": ["Our DFT code, r²SCAN single point with Bader charges (18 atoms, 600 k-points, spin-polarised): 64 s on 16 vCPUs (AMD EPYC)."]}}